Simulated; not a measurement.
{"formula": "Rb2CdNp3O12", "space_group": "C2/c", "property": "effective masses", "method": {"name": "r²SCAN without spin–orbit coupling or phonons, as the bare bands' conductivity masses, averaged over each edge's carriers at 300 K", "program": "The DFT code and BoltzTraP2 26.3.1"}, "notes": ["A carrier's mass is the harmonic mean over directions.", "The distance to the next band is the least at one k-point, among the states within 0.1 eV of the edge.", "A density-of-states mass is that of one band with both spins which would hold as many carriers.", "The moments are held in their order, which a real crystal may have lost at 300 K. Another order, even of nearly the same energy, can halve or double a heavy mass.", "Values are capped at 50 mₑ. A heavier mass is only rough, and the interpolation's noise can make it far too light.", "In reality an actinide's 5f bands are much changed by spin–orbit coupling and by correlation, which are left out, so the figures for any edge that is made of them are only a rough guide.", "Coordinates of k are in the reciprocal axes of the conventional cell.", "The remaining notes are on the crystal's structure and ground state.", "A partly filled 5f shell has several states in r²SCAN, and a calculation can end in one that is up to 0.1 eV per atom above the lowest, with another gap and another ranking of the magnetic orders. An order of the 5f electrons can distort a crystal far more here than it really does: in our tests it strained a cubic one by 3.5%.", "The ground state's moments on neptunium are the spins alone, without the orbital moments that spin–orbit coupling brings. The real moments on neptunium, and their order, may be quite different, or they may vanish.", "r²SCAN puts the filled 5f levels of neptunium too high and the empty ones too low, so the real gap may be much wider than r²SCAN's, as it was by 1.5 to 2 eV in our tests of three dioxides.", "The ground state's band edges weren't searched for again with spin–orbit coupling, so its gap with that may be too wide. The ground state's two gaps alone don't show whether spin–orbit coupling has inverted the bands.", "With spin–orbit coupling a gap in r²SCAN is usually too narrow, unless the bands are inverted, so it needn't be nearer the real one than the gap without.", "r²SCAN can choose the wrong magnetic order, or give one to a crystal that really has none."], "caution": "Some of these results are doubtful; see the notes after them.", "structure": {"cell": {"a": 12.883, "b": 7.971, "c": 13.826, "beta": 110.21}, "sites": [["Rb", "8f", 0.1836, 0.1815, 0.3133], ["Cd", "4c", 0.25, 0.25, 0], ["Np", "4a", 0, 0, 0], ["Np", "4b", 0, 0.5, 0], ["Np", "4e", 0, 0.7573, 0.25], ["O", "8f", 0.0238, 0.0494, 0.658], ["O", "8f", 0.0249, 0.2629, 0.4625], ["O", "8f", 0.0253, 0.4265, 0.6553], ["O", "8f", 0.1512, 0.0391, 0.0347], ["O", "8f", 0.1518, 0.2395, 0.8265], ["O", "8f", 0.152, 0.4585, 0.0377]], "relaxed_in": "r²SCAN", "starting_structure": "a calculated one from the Alexandria database"}, "values": {"electron_mass_mₑ": "over 50", "electron_masses_by_direction_mₑ": {"along c": 38, "along b": "over 50", "normal to the bc plane": "over 50"}, "electron_density_of_states_mass_mₑ": 26, "effective_density_of_conduction_states_at_300_K_per_cm3": 3.3e+21, "conduction_bottom_at": "Γ", "distance_to_the_next_conduction_band_of_its_spin_eV": 0.0, "distance_to_the_conduction_bottom_of_the_other_spin_eV": 0.01, "hole_mass_mₑ": "over 50", "hole_masses_by_direction_mₑ": {"along b": "over 50", "at 17° from a": "over 50", "at 17° from the normal to the ab plane": "over 50"}, "hole_density_of_states_mass_mₑ": 23, "effective_density_of_valence_states_at_300_K_per_cm3": 2.7e+21, "valence_top_at": "zone-boundary point k = (0.5, 0.5, −0.5)", "distance_to_the_next_valence_band_of_its_spin_eV": 0.0, "distance_to_the_valence_top_of_the_other_spin_eV": 0.53}, "ground_state": {"method": "r²SCAN", "program": "dft", "energy_above_hull_meV_per_atom": 55, "magnetic_order": "ferromagnetic", "kind_of_order_is_decided_in_this_method": false}, "notes_on_the_results": {"notes": ["Electrons, whose edge lies at Γ: 38.2 mₑ along c, 4300 along b and 8600 normal to the bc plane, with a harmonic mean of 110. Their density-of-states mass, that of one band with both spins which would hold as many carriers as all their valleys do, is 25.8 mₑ. At the edge's own wavevector, the next band of its spin lies 0.04 eV higher. Among the states within 0.1 eV of the edge, that vertical distance falls to zero. The other spin's edge lies about 0.01 eV higher.", "Holes, whose edge lies at the zone-boundary point k = (0.5, 0.5, −0.5): 2500 mₑ along b, 28000 at 17° from a and 63000 at 17° from the normal to the ab plane, with a harmonic mean of 6700. Their density-of-states mass, that of one band with both spins which would hold as many carriers as all their valleys do, is 22.7 mₑ. Two bands of one spin meet at the edge, to within 5 meV. The other spin's edge lies about 0.53 eV lower.", "HSE06 puts the conduction bottom at zone-boundary point k = (1, 0, 0), so the electrons' masses may differ from these.", "HSE06 puts the valence top at Γ, so the holes' masses may differ from these.", "The gap of these bands, 0.62 eV, is well under HSE06's, 2.90, so their edges may be other states than the real ones, or have other shapes.", "The remaining notes are on the crystal's structure and ground state.", "The crystal's relaxation began in space group R-3m with 18 atoms in the primitive cell, and didn't keep that symmetry.", "The magnetic order is undecided, since the orders that were compared may have ended in different structures or states."], "on_the_method": {"known_error": "We have no test on magnets or on bands as narrow as its electrons' and holes', whose masses depend strongly on the functional, and whose real carriers often hop as small polarons."}}, "run_times": {"this_property": ["r²SCAN single point with band energies, 4 runs (36 atoms, 64 k-points, spin-polarised): from 7.0 min (bands at 30 k-points) to 22 min (bands at 320 k-points) on 16 vCPUs (Intel Xeon), summing to 53 min.", "BoltzTraP2, band interpolation and Boltzmann transport (36 atoms, 14 bands, 30 irreducible k-points): 6 s on 4 vCPUs (AMD EPYC).", "Together these used 14 vCPU-hours."]}}